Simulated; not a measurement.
{"formula": "Li4Y3VO8", "space_group": "C2", "property": "altermagnetism and spin splitting", "method": {"name": "r²SCAN+U (U = 1 eV on V)", "program": "dft", "known_error": "Its classing of a given order agreed with a second analysis for all 137 antiferromagnets in our tests, so it is as sure as the calculated order and structure."}, "notes": ["These values belong to the calculated collinear order, which may well not be the real one, and another order would have others.", "In the calculated order, spins are opposed in half of the V–V pairs at 5.84 Å and in all at 6.14 Å. The real crystal's pattern can be another.", "The remaining notes are on the crystal's structure and ground state.", "In our tests on oxides, the gap in r²SCAN with a U missed measured ones by 0.5 eV on average, and was about as often too wide as too narrow.", "r²SCAN+U can choose the wrong magnetic order, or give one to a crystal that really has none.", "With a U, an order of the d orbitals can distort a crystal far more than it really does."], "values": {"is_altermagnet": false, "largest_spin_moment_within_a_sphere_μB": 1.56}, "structure": {"cell": {"a": 9.931, "b": 6.136, "c": 6.152, "beta": 91.8}, "sites": [["Li", "2a", 0, 0, 0], ["Li", "2b", 0, 0.5148, 0.5], ["Li", "4c", 0.209, 0.2263, 0.773], ["Y", "2a", 0, 0.5126, 0], ["Y", "4c", 0.2486, 0.2454, 0.2627], ["V", "2b", 0, 0.0038, 0.5], ["O", "4c", 0.0115, 0.2428, 0.2567], ["O", "4c", 0.0197, 0.7576, 0.7342], ["O", "4c", 0.2048, 0.0206, 0.5227], ["O", "4c", 0.2262, 0.4906, 0.9928]], "relaxed_in": "r²SCAN+U (U = 1 eV on V)", "starting_structure": "a calculated one from the Materials Project"}, "ground_state": {"method": "r²SCAN+U", "program": "dft", "energy_above_hull_meV_per_atom": 64, "magnetic_order": "antiferromagnetic"}, "notes_on_the_results": {"notes": ["It isn't an altermagnet, since a translation takes one spin's atoms to the other's, which makes the two spins' bands the same at every k-point. None of the orders that were searched is one.", "The remaining notes are on the crystal's structure and ground state.", "The crystal's relaxation began in space group C222 with 16 atoms in the primitive cell, and didn't keep that symmetry.", "Another structure of this formula, one from the Materials Project in space group P1, lies 5 meV per atom below the crystal."]}}